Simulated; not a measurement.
{"film": "WSi2", "face": "tetragonal WSi₂(112)", "precursor": "WCl6", "co_reactants": ["SiH2I2"], "about": "A calculated cycle of thermal atomic layer deposition (ALD), in growth on one face of the film itself, so it says nothing of nucleation on another material. Its values are calculated, and use a measurement only where they say so. The precursor and the process may never have been tried, and volatility wasn't calculated. * marks an adsorbed species, (g) a gas and (s) a solid. Formulas show which atoms are joined, and no multiple bonds.", "caveat": "In rev-vdW-DF2's tests of this slab with Cl, CO and an adatom, a finer k-mesh than the energies' moved an energy of adsorption by up to 0.005 eV (0.3%), a wider cell (where the site was the same) by 0.04 eV (2.4%), and more held layers by 0.09 eV (5.5%), where the percentages are of those energies' mean size. Its outer atoms shift off their symmetric places, in patterns that lie within 0.02 eV a cell of one another. The film is taken to be this form of the crystal, though it may grow in another, or be amorphous.", "series": ["Thermal ALD on tetragonal WSi₂(112) with SiH2I2, in which the metal's precursor changes", "Thermal ALD on tetragonal WSi₂(112) from WCl6, in which the co-reactant changes", "Thermal ALD from WCl6 and SiH2I2, in which the film or its face changes"], "conditions": "WCl6 at 10 Pa for 2 s, then SiH2I2 at 100 Pa for 10 s, each followed by 5 s in vacuum.", "method": {"slab": "The slab was cut from the crystal at rev-vdW-DF2's lattice (a = 3.226, c = 7.858 Å), and is 8.4 Å thick, with its lowest 57% of atoms held and Si outermost. In rev-vdW-DF2 it had the lowest surface energy of 19 endings of 9 low-index faces that aren't polar, each in its smallest cell, at chemical potentials midway between those of the film's equilibria with its two neighbouring solids.", "dft": "Plane-wave PAW DFT in our DFT code. Each adsorbed fragment and each step was calculated alone on a slab about 11 to 14 Å wide. Learned potentials proposed poses and paths, and rev-vdW-DF2 gave the structures and the adsorbates' harmonic vibrations. r²SCAN+rVV10, optB88-vdW and RPBE are single points on those. optB88-vdW is close kin to rev-vdW-DF2, so their agreement shows little. RPBE has no dispersion, and can leave a molecule unbound on those structures, which acts as a false barrier to its landing, so its kinetics means little for bulky precursors.", "network": "The steps were listed by rule: the loss of each ligand, the scissions of small fragments, chosen transfers of H and of ligands, and the ways to volatile products. A step outside that list may be faster. A metal complex or silane that any of our cycles doses is taken only in the pose in which it lands, even where a step makes it on the face. Some have a form that is lower by 0.2 to about 2 eV, so such a step can be far too slow.", "rates": "Harmonic transition-state theory, on the adsorbates' own modes less a saddle's lowest, with those under 50 cm⁻¹ raised to that, and ideal gases with their full entropy. There's no tunnelling, and equivalent paths count once. Diffusion and a molecule's landing in its adsorbed state are assumed to have no barrier. An atom joins or leaves a solid, with no barrier, as a bare adatom. On a flat face a lone one usually lies well above the solid, so the last ligand may leave more easily at a real step or island. A metal atom can also do so with one of the face's O, as at a kink, and in a further run with one halogen. Either can give etching, which may or may not be real. Where DFT's layers of a compound film's own elements, or of Al or Zn, gather into islands, atoms also pass straight between those and the solids, which can speed etching as well as growth, though a step's values are a lone adatom's. Other atoms first have to leave theirs.", "simulation": "Our own mean-field rate equations, with 15 sites a nm² and nothing fitted to measurements, ran from the clean face for up to 100 cycles. Residues can go on building up for thousands, so even a growth that isn't marked as still changing may later fall, or stop. By-products never return, one with a metal, Si or B but no C or H leaves no faster than its vapour pressure in that functional allows (where it isn't also a reactant, and the calculated solids and 100 Pa of O2 can make it up; RPBE's is often many powers of ten above the others', and can give false etching), and the face keeps its structure. In a cycle, residues stay on top and block the face, and a solid that their chemical potentials favour is only noted. The precursor was also run by itself, on the steps that all its cycles on this face share, and once more with its metal's carbides, nitrides, oxides and phosphides free to grow and one atomic layer of the film within reach. Any carbon of its own can also become graphite, with no barrier, in a third such run, and in no other. In those three its own O, and its N except on a nitride, are crowded as its other fragments are. No other solid has a surface of its own, so the model can miss the growth of an oxide that ends a real window. The cycles ended sooner only where they repeated exactly, or were very slow to integrate. Any others are marked as still changing if their deposit varied by over 5% plus 0.005 atoms a nm² in the last 30, unless they swing. A swing's mean can depend on the time steps. The metal and each calculated compound of the film's two elements can grow, with no barrier to nucleation or to mixing, though a bare metal atom reaches a compound only through its pure solid, and one atomic layer of the earlier film can react in each cycle, or in the whole of a reactant's run by itself. Many windows rest on that depth. Si or B that nothing takes up stays adsorbed, so its dose limits itself by assumption. Bare foreign adatoms that are under 1e-20 a site name no solid, unless the face also holds islands of them, or bare carbon chains. A gas whose solids weren't calculated is assumed to have another halide's vapour pressure: WI3 takes WCl3's and WI4 takes WCl4's. In rev-vdW-DF2 at 300 °C, 37 pairs of one metal's like chlorides, bromides and iodides, of which at least one was under 100 Pa, differed by a mean 0.8 powers of ten (6% of the free energy of vaporisation), and Mo's and Rh's fluorides by up to 4.", "crowding": "A fragment's binding weakens as in DFT's layers of it, or of one with the same two or more atoms other than H, and steeply beyond the densest, which a small cell can make too sharp for a large ligand. Any other, and NH3, is raised by the layer's spreading pressure times its van der Waals footprint, and if it's volatile by at most its binding. Any attraction in DFT's layers is left out, unless single atoms gather into islands. A gas with a calculated vapour pressure counts as volatile above 1e-4 Pa, a sharp switch that can itself start or stop the growth. Only this cycle's own layers lend their curves, so another cycle on this face may crowd the same fragment differently. A molecule that may lie on top of the layer takes almost no room, so one that evaporates slowly can pile up past a layer. A metal complex's saddle is raised as its reactants are, and any other by the mean of its two sides. There are no hydrogen bonds between unlike species, so NH3 and H2O are hindered too much. In 5678 of our rev-vdW-DF2 calculations of a fragment or a saddle in a layer of another, made after this rule was chosen, the mean rise was 0.52 eV, and 0.80 eV by this rule, whose mean error was 0.50 eV (77% of the rises' mean size). 40% of those layers were of O, CO, Cl or F, and 75% on pure metals. A full layer can jam, since a step's products need their whole size in it, which can give a false lack of growth. Growth can be very sensitive to those sizes: making one residue 7% smaller cut one cycle's a hundredfold, and giving fragments that differ only in H their own sizes, in place of one, moved some onsets by over 200 K, in several functionals alike. The model also assumes that H crowds only H, that bare metal atoms crowd only each other, that a co-reactant's own O, N, halogen, Si, B, Al or Zn species crowd only each other (but for O beside a halide or oxide precursor), and that all the rest crowd each other. In DFT's layers those groups do crowd each other. The assumption stands in for a real layer's defects and for reactions on top of it, so the groups' amounts can add up to more than a real face holds. One further run has a single group."}, "checks_against_measurements": ["This model missed our pass mark against published processes (70% of each outcome right, and temperatures within 50 K, better than guessing their median and 75% in order). So did an earlier version, whose cases guided its changes. It ran at its own doses, on flat faces, and is fitted to no case, but wasn't built blind to any. Growth counted, self-limited or not, at any temperature that the paper tried, unless one foreign solid stayed favoured. The figures are rev-vdW-DF2's. Its new cases are too few for a pass. Of 6 processes that grew the metal, it grew it in 3, but all of those are just old cases with one more dose. In 6 that grew an oxide or a nitride, it grew no metal, but nothing else either. For 7 precursors, its temperatures of decomposition were a mean 219 K from the published ones (42% of the absolute temperature; +162 K with its sign), or 120 K (23%; +40 K) if their carbon can become graphite, against 85 K for guessing their median. Many of the published ones are only upper bounds, and one is disputed. On the old cases, which are no test of the changes, it grew the metal in 19 of the 24 that did (RPBE in 4, and rev-vdW-DF2 in 2 if every adsorbate crowds every other), and wrongly in 3 of the 11 that didn't. It was off by 78 K (16%; +58 K) in 18 lowest reported temperatures of growth, against 47 K for guessing, and by 267 K (50%; +255 K) in 8 of decomposition, or 126 K (24%; +37 K) with graphite, against 86 K. Temperatures outside 50 to 650 °C count as those ends, and without graphite 9 of the 15 precursors didn't decompose below 650 °C. Most of the processes that grew the metal burn the ligands of Ru, Rh or Ir, and none confirms the model's growth from a chloride, or of a silicide or an aluminide.", "Against the tabulated enthalpies of 26 whole reactions of 12 precursors (halides, carbonyls and RuO₄), for each molecule of precursor, the mean absolute error was 1.57 eV (47% of the mean size) in rev-vdW-DF2, 1.59 (47%) in r²SCAN+rVV10, 1.94 (57%) in optB88-vdW and 1.76 (52%) in RPBE. Every one was too far uphill in every method, so the methods' spread doesn't show this error. VASP repeated three of them in all but RPBE, and was a further 0.05 to 0.36 eV uphill (2% to 13% of the error). In rev-vdW-DF2, 93 differences between them of over 0.3 eV (5.1 on average) were 15% off, and 95% had the right sign. So rev-vdW-DF2 missed our pass mark (0.5 eV and 15%). For 3 that burn two precursors' ligands, the mean absolute error was 5.53 eV (8.9% of the mean size) in rev-vdW-DF2, 4.46 (7.1%) in r²SCAN+rVV10, 5.67 (9.1%) in optB88-vdW and 4.88 (7.8%) in RPBE. So rev-vdW-DF2 missed our pass mark (the same).", "Against 15 barriers of small molecules on Ru, Rh, Ir and NiAl, derived from measurements (three are those of functionals that match molecular beams, one of them RPBE), the mean absolute error was 0.41 eV (46% of the mean size) in rev-vdW-DF2, 0.50 (55%) in r²SCAN+rVV10, 0.35 (39%) in optB88-vdW and 0.16 (18%) in RPBE. On average rev-vdW-DF2 put the 7 from the gas 0.56 eV (77%) too low, the 5 splittings on the surface 0.29 eV (31%) too low and the 3 recombinations 0.28 eV (22%) too high. In rev-vdW-DF2, 29 differences between them of over 0.2 eV (0.87 on average) were 58% off, and 86% had the right sign. So rev-vdW-DF2 missed our pass mark (0.2 eV and 25%, with differences under 50% off and 85% right in sign). RPBE met it. Trends between faces are barely tested. No measured case had a halogen, a precursor or a large ligand, or was on Mo or a silicide.", "Against 9 binding energies of H, O and small molecules on Ru, Rh and Ir, derived from measurements, the mean absolute error was 0.33 eV (29% of the mean size) in rev-vdW-DF2, 0.49 (43%) in r²SCAN+rVV10, 0.33 (29%) in optB88-vdW and 0.29 (25%) in RPBE. In rev-vdW-DF2, all of them were too strong. RPBE's error is mostly that of NH₃ and two alkanes, which it binds too weakly or not at all. In rev-vdW-DF2, 7 differences between them of over 0.2 eV (0.61 on average) were 25% off, and 100% had the right sign. So rev-vdW-DF2 missed our pass mark (0.2 eV and 25%, with differences under 50% off and 85% right in sign). Trends between faces are barely tested. No measured case had a halogen, a precursor or a large ligand, or was on Mo or a compound."], "this_network": {"fragments": 50, "steps": {"with a saddle": 58, "with no saddle on their lowest proposed path": 6, "with an estimated top": 5, "dropped, since a fragment of theirs falls apart by itself": 1}, "layers": 8}, "how_steps_are_given": "Each functional's list is the reaction energy and the barrier (electronic, in eV), and log10 of the rate constant per second at 200, 300 and 400 °C. All are for the bare face, and count from reactants that lie apart, so crowding changes them. A rate is the constant times each reactant's coverage, and a landing's is for one site at its dose's pressure. The bonds and the prefactor are rev-vdW-DF2's, and the prefactor goes with the electronic barrier at 300 °C. The lists of fastest steps rank only scissions, chosen transfers and desorption, and not additions or most other reverse steps, which may be faster.", "cycle": {"simulation": "rev-vdW-DF2's at 450 °C", "outcome": "self-limited growth; a dose converts or removes nearly all of the main solid within reach, so the amounts may depend on that assumed depth", "its last cycle's balance for each W atom, to two figures, without traces but with side reactions, which an endless supply of gas can make huge": "33 WCl6(g) + 19 SiH2I2(g) → WSi2(s) + 29 WCl5(g) + 2.6 WCl4(g) + 1.4 SiCl4(g) + 0.1 SiCl2I2(g) + 9.2 SiCl2(g) + 6.1 SiI2(g) + 7.8 Cl2(g) + 7.5 H2(g) + 1.4 I2(g) + 0.58 HCl(g) + 22 HI(g) + 0.32 I(g)", "doubt": "For its gases to leave at 450 °C, the model's crowding has to weaken their binding: Cl2's by at least 2.4 eV and WCl4's by at least 2.7 eV. On a real face they may stay, or react in another way.", "route": "One closed route along that cycle's net flows, for one unit of WSi2. Others run beside it, so its net reaction needn't be the balance.", "net": {"reaction": "WCl6(g) + 5 SiH2I2(g) → WSi2(s) + 3 SiCl2(g) + 10 HI(g)", "electronic energy, and free energy at 200, 300 and 400 °C with each gas at 1 bar, in eV": {"rev-vdW-DF2": [6.0, 0.9, -0.04, -0.98], "r²SCAN+rVV10": [7.08, 1.98, 1.04, 0.1], "optB88-vdW": [6.83, 1.73, 0.79, -0.15], "RPBE": [5.71, 0.61, -0.33, -1.26]}, "agreement": "The functionals disagree on the sign at 300 °C, where they differ by up to 1.37 eV, or 249% of its mean size.", "by_other_methods": {"about": "Enthalpy at 298 K, partly from measurement. The gases and the solid's free atoms are in each method, in Gaussians, with rev-vdW-DF2's vibrations. The atoms condense by their elements' measured enthalpies of sublimation (CRC Handbook, 2000), and a compound forms from its elements in rev-vdW-DF2. It has no spin–orbit coupling, whose lowering of a heavy atom would put deposition further downhill. No rate or simulation uses it. Against the tabulated enthalpies of 12 reductions of gaseous halides and oxides by H₂, the mean absolute error was 0.46 eV (20% of the mean size) in ωB97M-V, 0.55 (23%) in ωB97M(2) and 0.35 (15%) in CCSD(T). So ωB97M-V missed our pass mark (0.5 eV and 15%). On the 26 reactions by which the slabs' methods were checked, the mean absolute error was 0.72 eV (21% of the mean size) in ωB97M-V, 0.85 (25%) in ωB97M(2) and 0.32 (9.4%) in CCSD(T). On the 3 that burn ligands, the mean absolute error was 1.68 eV (2.7% of the mean size) in ωB97M-V, 1.68 (2.7%) in ωB97M(2) and 0.32 (2.1%) in CCSD(T) (on the 1 that gave a value). No scored case had Rh or Ir.", "enthalpy_at_25_°C_eV": {"CCSD(T)": 4.66, "ωB97M-V": 4.13, "ωB97M(2)": 5.35}}}, "doses": [{"dose": "WCl6", "sum": "WCl6(g) + 3 Si* → W(s) + 3 SiCl2(g)", "steps": [{"step": "WCl6(g) → WCl6*", "rev-vdW-DF2": [-2.27, 0.0, 3.6, 3.6, 3.5], "r²SCAN+rVV10": [-2.83, 0.0, 3.6, 3.6, 3.5], "optB88-vdW": [-2.41, 0.0, 3.6, 3.6, 3.5], "RPBE": [-1.3, 0.0, 3.6, 3.6, 3.5]}, {"step": "WCl6* → WCl5* + Cl*", "rev-vdW-DF2": [-1.6, 0.03, 12.2, 12.3, 12.3], "r²SCAN+rVV10": [-1.64, 0.01, 12.4, 12.4, 12.4], "optB88-vdW": [-1.46, 0.02, 12.3, 12.4, 12.4], "RPBE": [-1.09, 0.0, 12.9, 12.9, 12.8], "bonds_at_the_saddle": "W–Cl 3.24 Å", "log10_prefactor": 12.5}, {"step": "WCl5* → WCl2* + 3 Cl*", "note": "In DFT further bonds parted beyond its top. No minimum was found for WCl4*, whose pieces stand for it.", "rev-vdW-DF2": [-3.22, 0.1, 11.9, 12.1, 12.2], "r²SCAN+rVV10": [-3.45, 0.07, 12.1, 12.3, 12.4], "optB88-vdW": [-3.14, 0.08, 12.0, 12.2, 12.3], "RPBE": [-3.73, 0.0, 13.0, 13.1, 13.1], "bonds_at_the_saddle": "W–Cl 3.26 Å", "log10_prefactor": 12.9}, {"step": "WCl2* → WCl* + Cl*", "rev-vdW-DF2": [-0.38, 0.02, 12.2, 12.3, 12.3], "r²SCAN+rVV10": [-0.39, 0.02, 12.2, 12.3, 12.3], "optB88-vdW": [-0.41, 0.01, 12.4, 12.4, 12.4], "RPBE": [-0.55, 0.0, 12.8, 12.7, 12.7], "bonds_at_the_saddle": "W–Cl 2.98 Å", "log10_prefactor": 12.5}, {"step": "WCl* → W* + Cl*", "rev-vdW-DF2": [0.96, 1.38, -2.3, 0.3, 2.1], "r²SCAN+rVV10": [1.02, 1.53, -3.9, -1.0, 1.0], "optB88-vdW": [0.95, 1.37, -2.2, 0.3, 2.1], "RPBE": [0.99, 1.49, -3.5, -0.7, 1.2], "bonds_at_the_saddle": "W–Cl 3.04 Å", "log10_prefactor": 12.4}, {"step": "Cl* + Si* → SiCl*", "times": "3", "rev-vdW-DF2": [0.58, 0.9, 2.6, 4.3, 5.5], "r²SCAN+rVV10": [0.56, 0.95, 2.1, 3.9, 5.1], "optB88-vdW": [0.51, 0.86, 3.1, 4.7, 5.8], "RPBE": [0.59, 0.98, 1.8, 3.6, 4.9], "bonds_at_the_saddle": "Si–Cl 2.27 Å", "log10_prefactor": 12.2}, {"step": "SiCl* + Cl* → SiCl2*", "times": "3", "rev-vdW-DF2": [0.55, 6.5, 7.6, 8.3], "r²SCAN+rVV10": [0.29, 0.65, 5.5, 6.7, 7.5], "optB88-vdW": [0.25, 0.57, 6.3, 7.4, 8.1], "RPBE": [0.37, 0.7, 5.0, 6.3, 7.2], "bonds_at_the_saddle": "Cl–Si 2.30 Å", "log10_prefactor": 12.4}, {"step": "SiCl2* → SiCl2(g)", "times": "3", "rev-vdW-DF2": [2.21, 2.21, -5.4, -1.5, 1.2], "r²SCAN+rVV10": [2.61, 2.61, -9.7, -5.1, -1.8], "optB88-vdW": [2.17, 2.17, -5.0, -1.2, 1.4], "RPBE": [1.48, 1.48, 2.4, 4.9, 6.7], "log10_prefactor": 17.9}, {"step": "W* → W(s)", "reaction_energy_eV": {"rev-vdW-DF2": -1.45, "r²SCAN+rVV10": -1.53, "optB88-vdW": -1.44, "RPBE": -1.31}}]}, {"dose": "SiH2I2", "sum": "W(s) + 5 SiH2I2(g) → WSi2(s) + 10 HI(g) + 3 Si*", "steps": [{"step": "SiH2I2(g) → SiH2I2*", "times": "5", "rev-vdW-DF2": [-0.63, 0.0, 4.7, 4.6, 4.6], "r²SCAN+rVV10": [-0.66, 0.0, 4.7, 4.6, 4.6], "optB88-vdW": [-0.7, 0.0, 4.7, 4.6, 4.6], "RPBE": [0.18, 0.18, -1.7, -1.1, -0.7]}, {"step": "SiH2I2* → SiHI2* + H*", "times": "5", "rev-vdW-DF2": [-1.31, 0.18, 11.1, 11.3, 11.5], "r²SCAN+rVV10": [-1.46, 0.25, 10.4, 10.8, 11.1], "optB88-vdW": [-1.31, 0.22, 10.7, 11.0, 11.2], "RPBE": [-1.27, 0.28, 10.1, 10.5, 10.8], "bonds_at_the_saddle": "Si–H 1.58 Å", "log10_prefactor": 13.0}, {"step": "SiHI2* → SiI2* + H*", "times": "5", "note": "Its lowest proposed path had no saddle. Any further barrier is the height of a pose on that path over the lowest one.", "rev-vdW-DF2": [9.5, 9.9, 10.3], "r²SCAN+rVV10": [-0.5, 0.31, 8.9, 9.4, 9.8], "optB88-vdW": [-0.34, 0.38, 8.1, 8.8, 9.3], "RPBE": [-0.28, 0.48, 7.1, 8.0, 8.6], "log10_prefactor": 12.2}, {"step": "SiI2* → SiI* + I*", "times": "5", "rev-vdW-DF2": [-0.32, 0.05, 11.8, 11.9, 11.9], "r²SCAN+rVV10": [-0.39, 0.1, 11.2, 11.4, 11.5], "optB88-vdW": [-0.32, 0.07, 11.5, 11.6, 11.7], "RPBE": [-0.49, 0.06, 11.6, 11.8, 11.8], "bonds_at_the_saddle": "Si–I 2.63 Å", "log10_prefactor": 12.3}, {"step": "SiI* + H* → HI* + Si*", "times": "5", "note": "Its top isn't a converged saddle, but is held where a learned potential's was.", "rev-vdW-DF2": [1.33, 1.41, -0.2, 2.4, 4.2], "r²SCAN+rVV10": [1.57, 1.63, -2.6, 0.4, 2.5], "optB88-vdW": [1.43, 1.45, -0.6, 2.0, 3.9], "RPBE": [1.33, 1.5, -1.1, 1.6, 3.5], "log10_prefactor": 14.8}, {"step": "1/2 W(s) + Si* → 1/2 WSi2(s)", "times": "2", "reaction_energy_eV": {"rev-vdW-DF2": -0.52, "r²SCAN+rVV10": -0.62, "optB88-vdW": -0.48, "RPBE": -0.51}}, {"step": "H* + I* → HI*", "times": "5", "rev-vdW-DF2": [1.86, 1.86, -6.0, -2.6, -0.3], "r²SCAN+rVV10": [2.08, 2.08, -8.0, -4.3, -1.7], "optB88-vdW": [1.89, 1.93, -6.7, -3.3, -0.8], "RPBE": [1.87, 1.95, -6.9, -3.4, -1.0], "bonds_at_the_saddle": "I–H 1.79 Å", "log10_prefactor": 13.7}, {"step": "HI* → HI(g)", "times": "10", "rev-vdW-DF2": [0.34, 0.34, 11.5, 12.0, 12.3], "r²SCAN+rVV10": [0.36, 0.36, 11.3, 11.8, 12.2], "optB88-vdW": [0.37, 0.37, 11.2, 11.7, 12.1], "RPBE": [-0.03, 0.0, 13.0, 13.1, 13.1], "log10_prefactor": 15.0}]}]}, "competing_reactions": {"fastest_steps_of_each_reactant_and_ligand": {"WCl6*": [{"step": "WCl6* → WCl5* + Cl*", "values": "as above"}, {"step": "WCl6* + Si* → WCl5* + SiCl*", "rev-vdW-DF2": [-1.02, 0.76, 4.7, 6.1, 7.1], "r²SCAN+rVV10": [-1.08, 0.78, 4.5, 6.0, 7.0], "optB88-vdW": [-0.95, 0.7, 5.4, 6.7, 7.6], "RPBE": [-0.5, 0.72, 5.1, 6.5, 7.4], "bonds_at_the_saddle": "W–Cl 4.19 Å, Cl–Si 2.25 Å", "log10_prefactor": 12.8}, {"step": "WCl6* + SiI3* → WCl5* + SiClI3*", "note": "Its top isn't a converged saddle, but is held where a learned potential's was. In DFT further bonds parted beyond its top.", "rev-vdW-DF2": [1.17, 0.1, 2.2, 3.7], "r²SCAN+rVV10": [-0.13, 1.41, -2.5, 0.1, 1.9], "optB88-vdW": [-0.23, 1.2, -0.3, 1.9, 3.5], "RPBE": [0.33, 1.74, -6.1, -2.9, -0.6], "log10_prefactor": 12.5}, {"step": "WCl6* → WCl6(g)", "rev-vdW-DF2": [2.27, 2.27, -7.6, -3.6, -0.8], "r²SCAN+rVV10": [2.83, 2.83, -13.6, -8.5, -5.0], "optB88-vdW": [2.41, 2.41, -9.2, -4.9, -1.9], "RPBE": [1.3, 1.3, 2.7, 4.9, 6.4], "log10_prefactor": 16.3}], "SiH2I2*": [{"step": "SiH2I2* → SiH2I2(g)", "rev-vdW-DF2": [0.63, 0.63, 10.7, 11.7, 12.3], "r²SCAN+rVV10": [0.66, 0.66, 10.4, 11.4, 12.1], "optB88-vdW": [0.7, 0.7, 9.9, 11.0, 11.8], "RPBE": [-0.18, 0.0, 13.0, 13.1, 13.1], "log10_prefactor": 17.2}, {"step": "SiH2I2* → SiH2I* + I*", "rev-vdW-DF2": [-1.4, 0.16, 11.1, 11.4, 11.6], "r²SCAN+rVV10": [-1.54, 0.23, 10.4, 10.8, 11.1], "optB88-vdW": [-1.41, 0.21, 10.6, 10.9, 11.2], "RPBE": [-1.44, 0.33, 9.4, 9.9, 10.3], "bonds_at_the_saddle": "Si–I 2.55 Å", "log10_prefactor": 12.8}, {"step": "SiH2I2* → SiHI2* + H*", "values": "as above"}]}, "the_precursor_alone": {"about": "One dose and purge of the precursor on the clean face at 400 °C, in rev-vdW-DF2's simulation.", "gases_given_off_less_taken_up_per_nm2": {"WCl6(g)": -40, "WCl5(g)": 37, "SiCl2(g)": 6.7, "Cl2(g)": 4.3, "SiCl4(g)": 3.3, "WCl4(g)": 2.8}, "left_on_each_nm2": {"Cl*": 8.0}, "doubt": "For its gases to leave at 400 °C, the model's crowding has to weaken their binding: Cl2's by at least 2.6 eV and WCl4's by at least 2.9 eV. On a real face they may stay, or react in another way.", "one_of_its_routes": "WCl6(g) → WCl5(g) + 1/2 Cl2(g)", "steps": [{"step": "WCl6(g) → WCl6*", "values": "as above"}, {"step": "WCl6* → WCl5* + Cl*", "values": "as above"}, {"step": "WCl5* → WCl5(g)", "rev-vdW-DF2": [2.9, 2.9, -11.9, -6.7, -3.0], "r²SCAN+rVV10": [3.2, 3.2, -15.0, -9.3, -5.3], "optB88-vdW": [2.88, 2.88, -11.7, -6.5, -2.9], "RPBE": [1.32, 1.32, 5.0, 7.2, 8.8], "log10_prefactor": 18.8}, {"step": "2 Cl* → Cl2(g)", "times": "1/2", "note": "No minimum was found for Cl2*, whose pieces stand for it.", "rev-vdW-DF2": [4.8, 4.8, -35.3, -26.5, -20.4], "r²SCAN+rVV10": [5.24, 5.24, -40.0, -30.4, -23.7], "optB88-vdW": [4.87, 4.87, -36.0, -27.1, -20.9], "RPBE": [4.39, 4.39, -30.9, -22.9, -17.3], "log10_prefactor": 15.7}]}, "by_thermodynamics": {"about": "Each reactant's most favourable overall reaction by itself or with the film, whatever its rate, among the calculated solids and this network's gases, by rev-vdW-DF2's free energy at 300 °C.", "WCl6": {"reaction": "3/4 WSi2(s) + WCl6(g) → 7/4 W(s) + 3/2 SiCl4(g)", "electronic energy, and free energy at 200, 300 and 400 °C with each gas at 1 bar, in eV": {"rev-vdW-DF2": [-2.45, -2.86, -2.95, -3.03], "r²SCAN+rVV10": [-2.82, -3.24, -3.32, -3.4], "optB88-vdW": [-2.51, -2.92, -3.01, -3.09], "RPBE": [-2.68, -3.1, -3.18, -3.26]}, "agreement": "The functionals agree on the sign at 300 °C, where they differ by up to 0.37 eV, or 12% of its mean size."}, "SiH2I2": {"reaction": "SiH2I2(g) → 1/2 Si(s) + 1/2 SiI4(g) + H2(g)", "electronic energy, and free energy at 200, 300 and 400 °C with each gas at 1 bar, in eV": {"rev-vdW-DF2": [-0.11, -0.29, -0.32, -0.35], "r²SCAN+rVV10": [-0.06, -0.24, -0.27, -0.3], "optB88-vdW": [-0.1, -0.27, -0.3, -0.34], "RPBE": [0.06, -0.11, -0.14, -0.17]}, "agreement": "The functionals agree on the sign at 300 °C, where they differ by up to 0.18 eV, or 70% of its mean size."}}, "decomposition_in_the_gas": {"method": "Single points in Gaussian bases in our DFT code, on PBE0-D3(BJ) structures, for the single steps that a search with the learned potential OrbMol-v2 found likeliest. Saddles have transition-state theory's rates, and bonds that break without one a ceiling, from rejoining at every collision. The rates are for 10 Pa of the vapour in 100 Pa of N2, and are forward ones alone, so less is lost where the products rejoin. Surfaces, chains and routes of several steps aren't counted, and can be far faster. Against 5 measured rates of silanes' and aluminium alkyls' eliminations at high pressure, the rates were off by a mean factor of 18.1 in ωB97M-V, 19.8 in PBE0-D3(BJ) and 86.0 in r²SCAN-D4. As free-energy barriers, in ωB97M-V, 8 differences between them of over 0.2 eV (0.68 on average) were 29% off, and 100% had the right sign. So ωB97M-V missed our pass mark (tenfold, with differences under 50% off and 85% right in sign). No transition metal's rate was checked, nor the slowing at low pressure. These rates aren't in the simulation.", "WCl6": {"fastest_at_400_°C": "WCl6 → WCl5 + Cl", "log10 of a ceiling on the calculated channels' forward rate per second at 200, 300 and 400 °C": {"ωB97M-V": [-2.4, 0.5, 2.3], "PBE0-D3(BJ)": [-5.5, -1.7, 0.7], "r²SCAN-D4": [-8.5, -4.0, -1.0], "ωB97M(2)": [-4.7, -1.1, 1.1], "CCSD(T)": [-3.7, -0.4, 1.6]}}, "SiH2I2": {"fastest_at_400_°C": "SiH2I2 → SiHI + HI", "log10 of the calculated channels' forward rate per second at 200, 300 and 400 °C": {"ωB97M-V": [-13.2, -8.7, -5.7], "PBE0-D3(BJ)": [-14.2, -9.5, -6.2], "r²SCAN-D4": [-14.1, -9.3, -6.1], "ωB97M(2)": [-13.8, -9.3, -6.1], "CCSD(T)": [-13.5, -9.0, -5.8]}}}}, "simulated_growth": {"about": "Simulated every 25 °C. Growth is the metal's atoms a nm² in the last cycle, and counts from 0.15. It's unlimited, as in chemical vapour deposition, if it's over 30 or if a dose of the precursor by itself still deposits over a quarter as much after 200 to 1,900 s of it, on the shared steps, which lack any traps or routes that this cycle's add. That deposit may then still be changing, by tenfold or more. What one reactant deposits otherwise is named at about that share, and etching is a net loss of the metal. Such rates assume an endless supply of gas. Self-limited growth needn't be saturated, since the cycle may clear the residues that stop a reactant by itself. A window is where growth is self-limited, the metal's share of the deposit is within 9 at.% of the film's, the precursor doesn't go on depositing with its residues, and no foreign solid is named. One is named only if it's favoured at the end of every dose (in unlimited growth, of the precursor's), among the elements and the incomplete set of compounds, nearly all binary, that were calculated. The face also has to hold over one atom a nm² of each of its foreign elements, even if only in whole ligands, so a solid may be favoured within a window too. Of several, the one that gains most for each of its atoms is named, though another may be more stable. Where the cycles swing, and no solid passes that test in all of them, one that passes it in over half of them is named. All four functionals put every checked deposition from a halide, a carbonyl or RuO4 too far uphill, by about half of its enthalpy's mean size, so a lack of growth, or etching, may be false even where they agree.", "doubt": "At 450 °C in optB88-vdW the cycles don't settle, but swing, and their mean is given. Such swings need the model's uniform layer, and may not be real. In rev-vdW-DF2 at 400 °C a dose converts or removes nearly all of the main solid in the one layer within reach, so with a deeper reach it might go on. Near or below the simulated amounts of Cl*, I* and Si*, DFT's layers rebuild the face or react, so their saturation is unsure, and a real face may go on reacting.", "rev-vdW-DF2": {"outcomes": {"50 °C": "no growth of WSi2, with solid WCl4 favoured", "75 °C": "no growth of WSi2, with solid WCl2 favoured", "100 to 125 °C": "no growth of WSi2, with solid WCl3 favoured", "150 °C": "no growth of WSi2, with solid WCl4 favoured", "175 to 225 °C": "no growth of WSi2, with solid WCl3 favoured", "250 to 275 °C": "no growth of WSi2, with solid WCl2 favoured", "300 to 375 °C": "no growth of WSi2", "400 °C": "etching; a dose converts or removes nearly all of the main solid within reach, so the amounts may depend on that assumed depth", "450 to 500 °C": "self-limited growth; a dose converts or removes nearly all of the main solid within reach, so the amounts may depend on that assumed depth", "525 to 650 °C": "etching; a dose converts or removes nearly all of the main solid within reach, so the amounts may depend on that assumed depth"}, "°C": [100, 150, 200, 250, 300, 350, 400], "W in a cycle": [0, 0, -0.0057, 0, 0, -0.22], "Si in a cycle": [0, 0, -0.012, 0, 0, -0.43], "W from the precursor alone": [0, 0, 0, 0, 0, -0.0059, -0.21], "still_changing_in_the_last_cycle": "200 to 225 °C", "where_the_film_loses_almost_only_Si,_which_can't_last": "50 to 75 °C", "where_the_layer_swings_from_cycle_to_cycle_so_that_the_last_ones'_mean_is_given": "425 °C", "at_375_°C_where_the_cycles_give_no_growth": {"left_on_each_nm2": {"Cl*": 4.8, "I*": 4.7, "H*": 0.25}}}, "r²SCAN+rVV10": {"outcomes": {"50 °C": "no growth of WSi2, with solid WCl3 favoured", "75 °C": "no growth of WSi2, with solid WCl4 favoured", "100 °C": "no growth of WSi2, with solid WCl3 favoured", "125 to 175 °C": "no growth of WSi2, with solid WCl4 favoured", "200 to 300 °C": "no growth of WSi2, with solid WCl3 favoured", "325 to 425 °C": "no growth of WSi2", "450 to 650 °C": "etching; a dose converts or removes nearly all of the main solid within reach, so the amounts may depend on that assumed depth"}, "°C": [100, 150, 200, 250, 300, 350, 400], "W in a cycle": [0, 0, 0, 0, -0.0058, -0.069], "Si in a cycle": [-0.12, 0, -0.021, 0, 0, -0.012], "W from the precursor alone": [0, 0, 0, 0, 0, 0, -0.024], "still_changing_in_the_last_cycle": "125 and 200 to 250 °C", "where_the_film_loses_almost_only_Si,_which_can't_last": "75 to 100 °C", "at_400_°C_where_the_cycles_give_no_growth": {"left_on_each_nm2": {"Cl*": 4.8, "I*": 4.8, "H*": 0.74}}}, "optB88-vdW": {"outcomes": {"50 °C": "no growth of WSi2", "75 to 175 °C": "no growth of WSi2, with solid WCl4 favoured", "200 to 300 °C": "no growth of WSi2, with solid WCl3 favoured", "325 to 400 °C": "no growth of WSi2", "425 °C": "etching; a dose converts or removes nearly all of the main solid within reach, so the amounts may depend on that assumed depth", "450 to 500 °C": "self-limited growth; a dose converts or removes nearly all of the main solid within reach, so the amounts may depend on that assumed depth", "525 °C": "no growth of WSi2; a dose converts or removes nearly all of the main solid within reach, so the amounts may depend on that assumed depth", "550 to 650 °C": "etching; a dose converts or removes nearly all of the main solid within reach, so the amounts may depend on that assumed depth"}, "°C": [100, 150, 200, 250, 300, 350, 400], "W in a cycle": [0, 0, 0, 0, 0, -0.075], "Si in a cycle": [0, 0, -0.0074, 0, 0, -0.15], "W from the precursor alone": [0, 0, 0, 0, 0, 0], "still_changing_in_the_last_cycle": "75 and 200 °C", "where_the_layer_swings_from_cycle_to_cycle_so_that_the_last_ones'_mean_is_given": "450 °C", "at_400_°C_where_the_cycles_give_no_growth": {"left_on_each_nm2": {"Cl*": 4.7, "I*": 4.6, "H*": 0.33}}}, "RPBE": {"outcomes": {"50 to 125 °C": "no growth of WSi2", "150 to 175 °C": "no growth of WSi2, with solid WCl2 favoured", "200 to 325 °C": "no growth of WSi2", "350 to 400 °C": "etching", "425 to 650 °C": "etching; a dose converts or removes nearly all of the main solid within reach, so the amounts may depend on that assumed depth"}, "°C": [100, 150, 200, 250, 300, 350, 400], "W in a cycle": [0, 0, 0, -0.0053, -0.12, -0.28, -2.1], "Si in a cycle": [-0.014, 0, 0, -0.011, -0.24, -0.56, -4.3], "W from the precursor alone": [0, 0, 0, 0, -0.045, "etches all within reach", "etches all within reach"], "where_the_film_loses_almost_only_Si,_which_can't_last": "100 to 125 °C", "at_325_°C_where_the_cycles_give_no_growth": {"left_on_each_nm2": {"Cl*": 4.8, "I*": 2.5}}}, "rev-vdW-DF2, if every adsorbate crowds every other": {"50 to 175 °C": "no growth of WSi2, with solid WCl4 favoured", "200 to 350 °C": "no growth of WSi2, with solid WCl3 favoured", "375 to 475 °C": "etching", "500 to 650 °C": "etching; a dose converts or removes nearly all of the main solid within reach, so the amounts may depend on that assumed depth"}, "rev-vdW-DF2, if a metal atom can join or leave the film with one halogen, as at a kink": {"50 °C": "no growth of WSi2", "75 to 100 °C": "etching", "125 to 650 °C": "etching; a dose converts or removes nearly all of the main solid within reach, so the amounts may depend on that assumed depth"}}, "one_simulated_cycle": {"about": "Cycle 100 of rev-vdW-DF2's simulation at 450 °C, on each nm². Only the largest amounts are given.", "doses": [{"dose": "WCl6", "gases_given_off_less_taken_up": {"WCl6(g)": -70, "WCl5(g)": 62, "SiCl2(g)": 19, "Cl2(g)": 17, "WCl4(g)": 5.5, "SiCl4(g)": 3.0, "Cl(g)": 0.013}, "left_after_its_purge": {"Cl*": 5.3, "I*": 0.21, "WCl3*": 0.12}, "change_in_solids": {"W(s)": 7.0, "WSi2(s)": -5.0}}, {"dose": "SiH2I2", "gases_given_off_less_taken_up": {"HI(g)": 47, "SiH2I2(g)": -40, "H2(g)": 16, "SiI2(g)": 13, "I2(g)": 2.9, "HCl(g)": 1.2, "SiCl2(g)": 0.84}, "left_after_its_purge": {"Si*": 12, "Cl*": 2.4, "I*": 0.23}, "change_in_solids": {"WSi2(s)": 7.1, "W(s)": -7.0}}]}, "simulated_window_up_to_400_°C": {"rev-vdW-DF2": "none", "r²SCAN+rVV10": "none", "optB88-vdW": "none", "RPBE": "none", "agreement": "No functional has one.", "rev-vdW-DF2, if every adsorbate crowds every other": "none", "rev-vdW-DF2, if a metal atom can join or leave the film with one halogen, as at a kink": "none", "solids_within_a_cycle": "At 450 °C rev-vdW-DF2 favours solid WCl3 after WCl6, by 0.07 eV an atom. The model keeps such atoms on top, for another dose to remove, so a real film may be less pure, or that solid."}}